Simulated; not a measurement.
{"conductor": "Ru (hcp)", "boundary": "Σ7 (0001) twist boundary", "disorientation_deg": 21.8, "guest": "N", "series": ["The resistance that guests add to the Σ7 (0001) twist boundary of Ru (hcp)", "The resistance that N adds to conductors' grain boundaries"], "method": "Landauer transmission at zero bias between two semi-infinite perfect crystals, from plane-wave PAW DFT in our DFT code, in r²SCAN, PBEsol and LAK (the meta-GGA of Lebeda, Aschebrock and Kümmel), all on one structure. The junction's potential comes from a slab of 162 atoms, with about 15 Å or more of each crystal, k-points that span 38 Å or more, a Gaussian smearing of 0.1 eV and no search for lower electronic states. Each crystal's potential comes from a bulk run of its own. The plane waves fade out smoothly around 510 eV in r²SCAN, 480 eV in PBEsol and 570 eV in LAK. The conductance per area, G, is averaged over the electrons' energies at 300 K, with the atoms at rest, and is summed over 649 inequivalent k-points in r²SCAN, which the program refined. With G₁ and G₂ the perfect crystals' ballistic conductances, the specific resistance is 1/G − (1/G₁ + 1/G₂)/2, a formula that takes the arriving electrons' directions to be randomised. 1 fΩ m² is 10⁻¹⁵ Ω m². Those sizes and methods are of the cell with 2.26 guests per nm². The clean boundary has the same cutoffs, in its own repeat.", "structure_found_by": "The clean boundary is flat, ordered and at 0 K. 5,149 trials on interatomic potentials, ranked by the learned potential PET-MAD, proposed its forms. r²SCAN relaxed the best in a periodic bicrystal, whose boundaries are about 13 Å apart, and this is the lowest that ended soundly, or the simplest that ties with it. It was then set between two perfect crystals at r²SCAN's lattice, which were held at the offset of that bicrystal's grains, and r²SCAN relaxed the 17 Å between them again, in a slab with about 7 Å or more of each. At 0.75 guests per nm², a learned potential proposed the guest's sites, r²SCAN relaxed 7 of them, and the lowest sound one was taken. Each denser cell starts from that site in a smaller repeat, with no new search, so it needn't be the lowest form at its coverage, and whether it would form wasn't calculated. Every cell was relaxed as a bicrystal with guests at one of its two boundaries, whose grains could part and slide, and then between perfect crystals as the clean one was. The guests are an ordered array, and not a random one. The dilute guest had no moment over 0.1 μB, so no cell has spin.", "tests": "On 15 ordered grain boundaries in 11 conductors, 25 Å of each crystal in the slab changed the resistance by at most 0.5%. Relaxing a region about 10 Å thicker around each of those boundaries changed its resistance by at most 2%. As a second code, SIESTA with TBtrans repeated 200 of our smaller ordered boundaries in PBEsol, on the same structures and by the same formula. Of those, 95 had a guest, and 183 were drawn at random. It gave no result on 2 more. Our DFT code's whole resistance differed from SIESTA's by a median 1.3%, and by at most 20%. In seven null tests, in which the guest was the host's own atom in a shaken supercell, the resistance came within 1.5% of the clean boundary's, and our margin for a real change is twice that. Without the refined run, what the guests add in the main method moved by a median 0.2% of the clean boundary's resistance, and by at most 3%, in 51 cells of 19 cases. A null test at copper's coherent twin was then 3.6% off, so without that run the margin is 7% at a boundary that reflects under a tenth.", "lab_check": "We found no usable measurement of what a known amount of an impurity adds to a boundary's resistance. On elemental metals' clean boundaries this method missed its lab check, as in earlier studies, since real polycrystals resisted up to several times as much.", "the_dilute_site": {"about": "In r²SCAN, PBEsol and RPBE, on r²SCAN's structures, scaled to each method's lattice, at a fixed length and at 0 K. A negative energy favours the boundary over the guest's lowest site in the bulk. In 20 tests, twice the area moved such an energy by about 0.04 eV on average (3 to 6% of the mean size), and by 0.2 eV at most. The lab check above isn't of these energies.", "sort": "an added atom", "distance_from_the_boundary's_plane_A": 0.0, "segregation_energy_eV": {"r²SCAN": -1.51, "PBEsol": -1.51, "RPBE": -1.38}}, "by_coverage": [{"guests_per_nm2": 0.75, "guests'_spacing_along_their_rows_and_between_those_A": [12.4, 10.8], "doubts": ["Some of these results are doubtful; see the notes after them."], "results": {"r²SCAN": {"specific_resistance_fOhm_m2": 0.598, "conductance_per_fOhm_m2": 0.8395, "perfect_crystal's_ballistic_conductance_per_fOhm_m2": 1.69, "percent_of_channels_reflected": 50.2, "percent_that_must_reflect_for_want_of_a_channel_at_the_same_wavevector_of_this_cell": 2.0, "program's_estimate_of_the_k_sum's_error_in_the_conductance_percent": 0.8}, "PBEsol": {"specific_resistance_fOhm_m2": 0.599, "conductance_per_fOhm_m2": 0.8361, "perfect_crystal's_ballistic_conductance_per_fOhm_m2": 1.68, "percent_of_channels_reflected": 50.1, "percent_that_must_reflect_for_want_of_a_channel_at_the_same_wavevector_of_this_cell": 2.0, "program's_estimate_of_the_k_sum's_error_in_the_conductance_percent": 0.8}, "LAK": {"specific_resistance_fOhm_m2": 0.601, "conductance_per_fOhm_m2": 0.8394, "perfect_crystal's_ballistic_conductance_per_fOhm_m2": 1.69, "percent_of_channels_reflected": 50.4, "percent_that_must_reflect_for_want_of_a_channel_at_the_same_wavevector_of_this_cell": 3.0, "program's_estimate_of_the_k_sum's_error_in_the_conductance_percent": 0.7}}, "clean_boundary's_specific_resistance_fOhm_m2": {"r²SCAN": 0.627, "PBEsol": 0.625, "LAK": 0.633}, "added_resistance_fOhm_m2": {"r²SCAN": -0.029, "PBEsol": -0.026, "LAK": -0.032}, "added_as_percent_of_the_clean": {"r²SCAN": -5, "PBEsol": -4, "LAK": -5}, "agreement": "All 3 methods with a value have it lower the resistance, by 4% to 5%.", "in_r²SCAN": {"guest's_neighbours_within_1.25_times_its_shortest_bonds_A": {"Ru": [2.04, 2.05, 2.05, 2.05, 2.06, 2.06]}, "widening_over_the_clean_boundary_A": 0.05, "grains'_slide_from_the_start_A": 0.57, "largest_change_in_a_distance_under_3.5_A_from_the_start_A": 0.62, "guest's_Bader_charge_e": -1.1}, "notes_on_the_results": {"doubts": ["From its start at the searched site the grains slid by 0.6 Å, and neighbours' distances changed by up to 0.6 Å. So the boundary has changed its form, and the added resistance includes that.", "In r²SCAN and PBEsol and LAK this cell or the clean one lacks the second, refined self-consistent run, so their difference is less sure."]}}, {"guests_per_nm2": 2.26, "guests'_spacing_along_their_rows_and_between_those_A": [7.2, 6.2], "doubts": ["Some of these results are doubtful; see the notes after them."], "results": {"r²SCAN": {"specific_resistance_fOhm_m2": 0.586, "conductance_per_fOhm_m2": 0.8485, "perfect_crystal's_ballistic_conductance_per_fOhm_m2": 1.69, "percent_of_channels_reflected": 49.7, "percent_that_must_reflect_for_want_of_a_channel_at_the_same_wavevector_of_this_cell": 4.0, "program's_estimate_of_the_k_sum's_error_in_the_conductance_percent": 0.5}, "PBEsol": {"specific_resistance_fOhm_m2": 0.591, "conductance_per_fOhm_m2": 0.8418, "perfect_crystal's_ballistic_conductance_per_fOhm_m2": 1.68, "percent_of_channels_reflected": 49.8, "percent_that_must_reflect_for_want_of_a_channel_at_the_same_wavevector_of_this_cell": 4.0, "program's_estimate_of_the_k_sum's_error_in_the_conductance_percent": 0.5}, "LAK": {"specific_resistance_fOhm_m2": 0.586, "conductance_per_fOhm_m2": 0.8501, "perfect_crystal's_ballistic_conductance_per_fOhm_m2": 1.69, "percent_of_channels_reflected": 49.8, "percent_that_must_reflect_for_want_of_a_channel_at_the_same_wavevector_of_this_cell": 4.0, "program's_estimate_of_the_k_sum's_error_in_the_conductance_percent": 0.5}}, "clean_boundary's_specific_resistance_fOhm_m2": {"r²SCAN": 0.627, "PBEsol": 0.625, "LAK": 0.633}, "added_resistance_fOhm_m2": {"r²SCAN": -0.042, "PBEsol": -0.034, "LAK": -0.047}, "added_as_percent_of_the_clean": {"r²SCAN": -7, "PBEsol": -5, "LAK": -7}, "agreement": "All 3 methods with a value have it lower the resistance, by 5% to 7%.", "in_r²SCAN": {"guest's_neighbours_within_1.25_times_its_shortest_bonds_A": {"Ru": [2.05, 2.05, 2.05, 2.05, 2.05, 2.06]}, "widening_over_the_clean_boundary_A": 0.11, "grains'_slide_from_the_start_A": 0.61, "largest_change_in_a_distance_under_3.5_A_from_the_start_A": 0.64, "guest's_Bader_charge_e": -1.1}, "notes_on_the_results": {"doubts": ["From its start at the searched site the grains slid by 0.6 Å, and neighbours' distances changed by up to 0.6 Å. So the boundary has changed its form, and the added resistance includes that.", "In r²SCAN and PBEsol and LAK this cell or the clean one lacks the second, refined self-consistent run, so their difference is less sure."]}}], "the_boundary": {"about": "In r²SCAN, for the clean boundary in the periodic bicrystal. A bond joins atoms within 3.24 Å. An atom is disturbed if its neighbours lie, as a root mean square, over a tenth of the shortest bond from their places in either grain.", "lattice_constants_A": [2.704, 2.704, 4.262], "energy_J_m2": 1.159, "excess_volume_A3_per_A2": 0.14, "repeat's_area_A2": 44.3, "the_boundary's_plane_is": "no mirror or glide plane", "disturbed_atoms_per_nm2": 31.6, "net_bonds_missing_per_nm2": 6.8, "shortest_distances_A": {"bicrystal": {"Ru–Ru": 2.48}, "bulk": {"Ru–Ru": 2.64}}}, "structure_at_2.26_guests_per_nm2": {"guest's_place_among_the_atoms_between_counted_from_0": 28, "repeat_in_the_plane_A": [[6.1959, -3.5772, 0.0], [6.1959, 3.5772, 0.0]], "lower_crystal": {"fills_the_heights_below_A": 4.333, "vectors_A": [[2.6554, -0.511, 0.0], [-0.8851, 2.5551, 0.0], [0.0, 0.0, 4.2623]], "atoms_A": [["Ru", -2.539, 1.744, 5.399], ["Ru", -1.359, 0.722, 7.53]]}, "atoms_between_A": [["Ru", 3.656, -1.835, 5.406], ["Ru", 2.772, 0.722, 5.401], ["Ru", 8.083, -0.303, 5.402], ["Ru", 7.197, 2.253, 5.405], ["Ru", 6.312, -2.346, 5.406], ["Ru", 5.426, 0.209, 5.406], ["Ru", 10.735, -0.813, 5.401], ["Ru", 8.377, 1.225, 7.543], ["Ru", 5.716, 1.744, 7.543], ["Ru", 11.034, 0.722, 7.549], ["Ru", 1.3, 0.211, 7.543], ["Ru", 6.603, -0.814, 7.549], ["Ru", 3.952, -0.306, 7.548], ["Ru", 9.261, -1.325, 7.557], ["Ru", 7.196, 2.251, 9.647], ["Ru", 2.791, 0.731, 9.66], ["Ru", 8.081, -0.33, 9.66], ["Ru", 10.714, -0.803, 9.66], ["Ru", 5.418, 0.208, 9.682], ["Ru", 3.658, -1.845, 9.682], ["Ru", 6.316, -2.342, 9.682], ["Ru", 5.653, 1.744, 11.717], ["Ru", 8.405, 1.168, 11.716], ["Ru", 1.332, 0.26, 11.718], ["Ru", 4.833, -2.791, 11.81], ["Ru", 4.011, -0.339, 11.809], ["Ru", 6.544, -0.852, 11.811], ["Ru", 9.26, -1.328, 11.841], ["N", 7.194, 2.245, 12.968], ["Ru", 5.126, -1.335, 14.107], ["Ru", 3.356, 0.778, 14.135], ["Ru", 7.84, -0.861, 14.137], ["Ru", 10.376, -0.347, 14.136], ["Ru", 5.984, 1.16, 14.228], ["Ru", 8.73, 1.736, 14.23], ["Ru", 0.661, 0.25, 14.229], ["Ru", 4.532, 1.722, 16.263], ["Ru", 8.968, 0.197, 16.263], ["Ru", 8.07, -2.353, 16.263], ["Ru", 5.399, -2.856, 16.288], ["Ru", 3.672, -0.815, 16.287], ["Ru", 6.303, -0.34, 16.287], ["Ru", 7.19, 2.24, 16.3], ["Ru", 5.124, -1.338, 18.398], ["Ru", 7.783, -0.827, 18.402], ["Ru", 3.351, 0.709, 18.402], ["Ru", 6.01, 1.21, 18.409], ["Ru", 10.433, -0.32, 18.402], ["Ru", 0.692, 0.197, 18.409], ["Ru", 8.67, 1.732, 18.409], ["Ru", 7.188, 2.238, 20.541], ["Ru", 5.417, -2.871, 20.544], ["Ru", 3.649, -0.828, 20.544], ["Ru", 8.074, -2.36, 20.539], ["Ru", 6.302, -0.319, 20.544], ["Ru", 4.532, 1.726, 20.539], ["Ru", 8.959, 0.193, 20.539]], "upper_crystal": {"fills_the_heights_above_A": 21.608, "vectors_A": [[2.6554, 0.511, 0.0], [-1.7702, 2.0441, 0.0], [0.0, 0.0, 4.2623]], "atoms_A": [["Ru", -5.204, 2.237, 16.28], ["Ru", -3.729, 1.726, 18.411]]}}, "run_times": ["r²SCAN relaxation between two leads, in our DFT code (105 atoms): 12 s on one H200.", "r²SCAN relaxation of a bicrystal and its third vector, in our DFT code, 4 runs (84 to 253 atoms): 27 to 2,705 s each on 32 vCPUs (AMD EPYC, Intel Xeon).", "r²SCAN relaxation between two leads, in our DFT code, in which at least one calculation stopped for want of memory: 807 s on 32 vCPUs (AMD EPYC 9755).", "r²SCAN relaxation between two leads, in our DFT code, 2 runs (106 to 316 atoms): 294 to 997 s each on 32 vCPUs (AMD EPYC, Intel Xeon).", "r²SCAN transmission in our DFT code, 2 runs (161 to 484 atoms): 103 to 2,146 s each on one H100.", "PBEsol transmission in our DFT code, 3 runs (161 to 484 atoms): 90 to 1,945 s each on one H100.", "LAK transmission in our DFT code, 3 runs (161 to 484 atoms): 118 to 3,240 s each on one H100.", "r²SCAN transmission in our DFT code (162 atoms): 7,729 s on 32 vCPUs (Intel Xeon)."]}